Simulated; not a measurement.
{"formula": "Y2InS", "space_group": "R3m", "property": "orbital make-up of the electronic states", "method": {"name": "r²SCAN+rVV10, with Löwdin's projections of the states", "program": "our DFT code", "known_error": "In our tests on 61 crystals, our DFT code and VASP agreed within 0.05 eV on a centre and 1 point on a share nine times in ten, but another choice of orbitals often changes a share by 10 to 60% of itself, and typically moves a centre by 0.1 eV, or by 0.3 for an early metal's d and 0.7 for a metal's p."}, "notes": ["Our DFT code projects the states on free atoms' orbitals, made orthogonal by Löwdin's method, and our own script averages over energy, so counts and shares are approximate.", "A shell's centre is the mean energy of the middle 80% of its filled states, over all its element's atoms, and its marks are the means around their 10% and 90% points. Its count includes its share of the bonds, so a formally empty shell has one too.", "Energies are from the Fermi level, and states are counted down to −17 eV. A shell may have gaps between its marks, so its centre is a mean and needn't be a level. Weight in a distant band can pull a mark far out, and the centre too.", "Densities of states are of both spins, and are converged to about 5%, except beside narrow peaks and in dips. Those at the Fermi level are averaged over about 0.1 eV, so beside a steep edge they take in its tail.", "The rest of the states lies in shells that aren't named, such as most elements' outer s, or in no orbital, as between the atoms. Most metals' empty p shells aren't projected on, so their neighbours' counts and shares take in part of that weight.", "The d shell of Y is wide enough to take in part of the neighbours' states, so its weight in the filled states and at the Fermi level can be too high.", "These states are calculated without spin–orbit coupling, which would split In 5p."], "caution": "The crystal's structure or ground state is in some doubt; see the notes after the results.", "values": {"filled_shells": {"Y 4d": {"electrons_per_atom": 2.1, "centre_eV": -2.55, "lower_mark_eV": null, "upper_mark_eV": -0.2}, "In 5s": {"electrons_per_atom": 1.3, "centre_eV": -5.06, "lower_mark_eV": -6.7, "upper_mark_eV": -3.2}, "In 5p": {"electrons_per_atom": 2.2, "centre_eV": -1.48, "lower_mark_eV": -4.7, "upper_mark_eV": -0.4}, "S 3p": {"electrons_per_atom": 4.5, "centre_eV": -5.17, "lower_mark_eV": -6.1, "upper_mark_eV": -4.4}}, "states_at_the_fermi_level_per_eV_per_atom": 0.52, "mean_states_per_eV_per_atom_in_ranges_from_the_fermi_level": {"−1.5 to 0 eV": 0.65, "−0.3 to 0 eV": 0.72, "0 to 0.3 eV": 0.38, "0 to 1.5 eV": 0.5}, "shares_at_the_fermi_level_percent": {"Y 4d": 73, "In 5p": 16, "S 3p": 2, "In 5s": 2, "the rest": 8}, "states_at_the_fermi_level_per_eV_per_atom_of_its_element": {"Y 4d": 0.75, "In 5s": 0.031, "In 5p": 0.33, "S 3p": 0.037}}, "structure": {"cell": {"a": 3.785, "c": 24.156}, "sites": [["Y", "3a", 0, 0, 0], ["Y", "3a", 0, 0, 0.1999], ["In", "3a", 0, 0, 0.4331], ["S", "3a", 0, 0, 0.601]], "relaxed_in": "r²SCAN+rVV10", "starting_structure": "a calculated one from the Alexandria database"}, "ground_state": {"method": "r²SCAN+rVV10", "program": "our DFT code", "energy_above_hull_meV_per_atom": 84, "magnetic_order": "none"}, "notes_on_the_results": {"notes": ["Part of Y 4d lies far down, among the s bands, which pull its lower mark down to −8.2 eV, so that isn't given as a value.", "Within 1.5 eV of the Fermi level the density of states, per eV and atom and averaged over about 0.1 eV, is highest (0.83) at +1.40 eV. Within 1.5 eV of the Fermi level it is lowest (0.35) at +0.20 eV.", "The remaining notes are on the crystal's structure and ground state.", "Another structure of this formula, one from Alexandria in space group R-3m, lies 51 meV per atom below the crystal."]}, "run_times": {"this_property": ["Our DFT code, r²SCAN+rVV10 single point with density of states, 2 runs (4 atoms, 20×20×20 k-mesh for the density of states, spin-polarised): 44 s (11×11×11 k-mesh) and 2.1 min (17×17×17 k-mesh) on 16 vCPUs (AMD EPYC)."]}}